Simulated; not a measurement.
{"material": "amorphous SiO₂/largely crystalline HfO₂ with an oxide layer of 75% W and 25% Lu", "family": "dipole layers between amorphous silica and largely crystalline hafnia", "design": {"dopant": "Lu", "codopant": "W", "share": 75}, "added_cations_1e14_per_cm2": {"Lu": 1.81, "W": 5.44}, "method": "Learned potentials made this structure. NEP89 quenched the two films, and PET-MAD relaxed them, and then, with every mass set to 25 u, melted the middle of the stack at 5000 K, held it at 3200 K for 4.5 ps, cooled it to 1400 K in 9 ps and then to 100 K, and relaxed it. r²SCAN at 500 eV (PAW, Γ point, dipole correction) then relaxed it for up to 12 steps, towards 0.12 eV/Å. Atoms tagged 0 stayed where the potentials put them, and those tagged 2 moved as one body. The undoped stacks' and crystalline oxides' values were calculated beforehand in the DFT code, with the same PAW files. A threshold shift is the vacuum step of a blank, which is the same stack with a layer of HfO₂, less this stack's.", "check_against_measurements": "This method missed its check: for six elements, differences between mean shifts were 0.32 V off, where 0.25 was allowed and predicting no change gives 0.44. That supports a large change's direction, and not its size. The other quantities are unchecked. No measured shift was compared for Lu. No measured shift was compared for W.", "limits": "There is no silicon channel, gate metal or fixed charge, and the layer was put at the interface by hand. The potentials have no explicit long-range electrostatics. PET-MAD's energies favour large dipoles more than r²SCAN's do, so it probably exaggerates differences between layers. The slab's free faces can set its gap. The melt's height is fixed by an assumed volume for each oxide, which the added thickness mostly repeats.", "note": "This is one small glass. Its step scatters from glass to glass by 0.6 to 1.2 V, depending on the layer, so only the mean of many is a prediction. A state's shares are as the DFT code divides it among the atoms, and another division would give other shares.", "zero_of_the_shifts": "The blank only adds HfO₂ to HfO₂, which should shift nothing, yet its vacuum step lies 0.26 ± 0.05 V from that of the stack with no layer, for an unknown cause. So the zero of these shifts is unsure by about that much, and those from the blank were mostly more negative than the measured ones. This layer's mean shift is negative from the blank and positive from the stack with no layer, so the calculation doesn't show which way it moves a threshold.", "threshold_shift_of_all_cells_V": {"mean": -0.038, "standard_error": 0.074, "cells": 126, "mean_from_the_stack_with_no_layer": 0.243}, "r2SCAN": {"vacuum_step_hafnia_less_silica_eV": -2.219, "slab_gap_eV": 2.157, "highest_filled_state_shares": {"O": 0.91, "Si": 0.02, "Hf": 0.02, "W": 0.01, "Lu": 0.05}, "lowest_empty_state_shares": {"O": 0.37, "Si": 0.0, "Hf": 0.06, "W": 0.57, "Lu": 0.0}, "threshold_shift_V": 1.117, "largest_force_left_eV_per_angstrom": 0.602, "dopants": {"Lu": {"effective_coordination_number": 4.98, "oxygen_bond_angstrom": 2.18, "share_of_its_oxygens_on_Si": 0.58, "share_of_its_oxygens_on_Hf": 0.08}, "W": {"effective_coordination_number": 4.99, "oxygen_bond_angstrom": 1.865, "share_of_its_oxygens_on_Si": 0.29, "share_of_its_oxygens_on_Hf": 0.39}}, "Si_O_Si_bridges": 42, "oxygens_on_one_Si": 12, "O_O_bonds": 0}, "structure_from_the_learned_potentials": {"cell_angstrom": [10.5, 10.5, 30.0], "elements": "O Si O Si O O Si Si O Si O Si O O O O Si O O O O Si Si O O O Si O O O O O Si O O O O Si O O O O Si O O Si Si Si O O O Si O O Si O O O O O O Si Si O O O O O Si Si Si Si O O O O O Hf O Hf O Hf O O O O Hf O O O Hf O O O Hf Hf O O O O O Hf O O O Hf O O O O O Hf Hf Hf Hf Hf Hf O O Hf O O O O Hf Hf O Hf O O Hf O Hf O O O O Hf Hf Hf O O O O W O Lu O O O O O O W O O W Lu W O O W O O O O O O O O O O W", "tags": "11000111100000111010100001100110101010001001010000001100100111111111110012121112111122121221121111122122122212211212212221221212222211112212121111111111111111111111111111111", "positions_angstrom": [[1.699, 9.788, 13.504], [7.094, 2.495, 11.14], [5.775, 4.204, 5.397], [0.482, 7.724, 6.04], [7.397, 4.171, 7.406], [2.296, 3.747, 9.834], [5.543, 0.041, 10.685], [8.078, 2.175, 15.866], [6.881, 3.721, 12.255], [7.151, 4.893, 5.96], [1.87, 5.605, 8.275], [2.647, 4.184, 8.286], [4.549, 8.046, 6.298], [10.038, 4.964, 7.271], [7.089, 2.707, 9.527], [7.374, 5.359, 9.923], [5.844, 5.958, 9.761], [0.224, 9.252, 5.496], [8.091, 7.718, 9.376], [6.677, 8.81, 7.411], [5.82, 1.494, 11.34], [1.114, 0.074, 5.948], [10.056, 5.0, 5.64], [2.691, 8.866, 8.201], [0.391, 0.531, 7.316], [8.804, 6.822, 11.699], [1.583, 3.845, 11.332], [0.072, 7.45, 7.615], [1.223, 1.496, 5.167], [9.981, 5.877, 9.655], [10.305, 0.035, 12.037], [8.544, 4.627, 5.136], [3.043, 9.318, 9.723], [0.797, 4.043, 5.16], [2.732, 3.648, 12.395], [3.434, 2.932, 5.451], [6.827, 10.103, 9.776], [5.918, 7.465, 6.929], [4.088, 4.281, 7.55], [10.306, 6.548, 5.158], [4.589, 7.09, 12.898], [8.363, 1.619, 7.501], [0.286, 5.98, 8.296], [0.498, 2.608, 11.449], [2.669, 10.062, 6.001], [7.548, 4.42, 13.661], [9.507, 0.617, 8.124], [7.537, 9.067, 8.756], [5.611, 6.534, 8.221], [2.092, 7.518, 5.988], [8.942, 9.605, 8.228], [4.738, 3.371, 6.354], [8.478, 1.826, 11.641], [9.915, 1.142, 9.586], [7.131, 2.637, 7.891], [1.788, 3.089, 7.413], [7.562, 3.364, 14.882], [5.706, 2.26, 7.124], [6.842, 6.506, 5.992], [3.36, 0.533, 15.773], [4.235, 10.444, 9.712], [9.974, 1.423, 11.152], [4.818, 7.979, 11.585], [4.833, 4.976, 10.489], [4.77, 2.923, 14.147], [3.499, 8.051, 10.632], [5.952, 7.332, 10.665], [1.816, 9.938, 10.596], [1.156, 9.471, 12.016], [8.55, 6.424, 10.158], [1.808, 2.898, 5.776], [3.081, 8.616, 6.636], [3.43, 8.012, 15.19], [2.026, 8.996, 24.86], [8.659, 2.777, 20.332], [5.526, 8.994, 24.856], [7.643, 8.237, 19.763], [0.421, 6.633, 20.711], [0.563, 5.342, 19.169], [3.776, 2.596, 24.422], [2.301, 2.75, 20.713], [3.891, 1.334, 20.746], [0.25, 0.274, 19.071], [4.984, 3.541, 17.098], [3.779, 4.066, 23.032], [7.278, 4.065, 23.04], [5.442, 5.136, 18.132], [2.034, 6.553, 24.805], [10.462, 8.303, 19.665], [0.275, 4.069, 23.044], [7.275, 2.592, 24.427], [8.443, 9.365, 17.18], [5.556, 0.138, 21.255], [9.025, 6.552, 24.812], [3.967, 6.596, 20.735], [0.153, 1.527, 20.68], [1.864, 0.227, 21.133], [2.006, 3.315, 15.449], [2.046, 5.381, 21.216], [2.029, 3.745, 24.852], [7.28, 1.34, 22.841], [5.688, 9.195, 19.527], [3.784, 6.594, 22.846], [0.268, 1.343, 22.846], [10.146, 4.538, 16.825], [5.528, 5.183, 23.328], [0.273, 9.314, 23.047], [7.279, 6.592, 22.85], [5.582, 6.229, 16.479], [3.774, 9.314, 23.04], [9.024, 3.743, 24.86], [9.097, 3.982, 18.647], [3.889, 2.596, 15.735], [3.777, 7.845, 24.433], [1.848, 9.458, 19.443], [0.276, 7.848, 24.44], [9.026, 5.184, 23.336], [7.187, 0.243, 19.267], [5.527, 1.3, 24.792], [7.276, 7.844, 24.436], [3.775, 1.339, 22.841], [9.077, 0.22, 21.11], [7.278, 9.312, 23.042], [5.527, 6.55, 24.806], [8.953, 9.648, 19.156], [0.274, 2.596, 24.43], [5.398, 2.517, 20.267], [5.527, 10.428, 23.323], [0.278, 6.595, 22.855], [9.024, 8.996, 24.864], [2.024, 10.432, 23.329], [5.523, 3.742, 24.853], [7.099, 6.528, 20.689], [2.316, 7.822, 20.472], [3.801, 5.445, 14.688], [9.044, 5.833, 21.096], [2.024, 1.304, 24.797], [9.024, 10.432, 23.33], [7.104, 1.594, 20.728], [2.029, 5.185, 23.33], [9.864, 7.833, 13.973], [9.022, 1.301, 24.803], [3.807, 10.27, 19.465], [5.551, 5.321, 21.238], [2.527, 9.426, 15.829], [7.341, 5.149, 18.976], [9.99, 10.179, 14.331], [5.966, 8.391, 15.111], [2.523, 3.106, 18.04], [8.988, 5.094, 13.494], [9.364, 1.446, 15.28], [0.3, 2.991, 19.302], [2.136, 5.784, 16.931], [6.997, 9.668, 16.079], [8.25, 2.76, 17.397], [0.78, 7.882, 11.898], [10.248, 6.524, 12.851], [4.557, 4.454, 12.61], [2.012, 4.042, 19.399], [5.788, 9.325, 17.49], [2.595, 9.018, 17.583], [1.15, 4.85, 15.875], [6.371, 5.561, 13.956], [7.976, 9.666, 14.563], [0.846, 5.801, 14.391], [3.649, 5.043, 19.278], [5.456, 7.976, 21.208], [0.758, 9.508, 15.896], [6.811, 1.031, 16.045], [0.755, 5.211, 11.802], [5.204, 7.031, 19.063], [5.3, 9.501, 11.911], [5.035, 6.707, 14.802]]}, "structure_after_r2SCAN": {"cell_angstrom": [10.5, 10.5, 30.0], "elements": "O Si O Si O O Si Si O Si O Si O O O O Si O O O O Si Si O O O Si O O O O O Si O O O O Si O O O O Si O O Si Si Si O O O Si O O Si O O O O O O Si Si O O O O O Si Si Si Si O O O O O Hf O Hf O Hf O O O O Hf O O O Hf O O O Hf Hf O O O O O Hf O O O Hf O O O O O Hf Hf Hf Hf Hf Hf O O Hf O O O O Hf Hf O Hf O O Hf O Hf O O O O Hf Hf Hf O O O O W O Lu O O O O O O W O O W Lu W O O W O O O O O O O O O O W", "tags": "11000111100000111010100001100110101010001001010000001100100111111111110012121112111122121221121111122122122212211212212221221212222211112212121111111111111111111111111111111", "positions_angstrom": [[1.944, 9.509, 13.384], [7.138, 2.329, 11.117], [5.775, 4.204, 5.397], [0.482, 7.724, 6.04], [7.397, 4.171, 7.406], [2.25, 3.712, 9.82], [5.542, -0.102, 10.758], [7.931, 2.005, 15.656], [6.96, 3.628, 12.113], [7.151, 4.893, 5.96], [1.87, 5.605, 8.275], [2.647, 4.184, 8.286], [4.549, 8.046, 6.298], [10.038, 4.964, 7.271], [7.089, 2.604, 9.524], [7.417, 5.298, 9.838], [5.879, 5.859, 9.689], [0.224, 9.252, 5.496], [8.069, 7.702, 9.368], [6.677, 8.81, 7.411], [5.869, 1.344, 11.396], [1.114, 0.074, 5.948], [10.056, 5.0, 5.64], [2.691, 8.866, 8.201], [0.391, 0.531, 7.316], [8.742, 6.756, 11.696], [1.537, 3.784, 11.301], [0.072, 7.45, 7.615], [1.223, 1.496, 5.167], [9.991, 5.903, 9.655], [10.391, -0.076, 12.079], [8.544, 4.627, 5.136], [3.067, 9.249, 9.708], [0.797, 4.043, 5.16], [2.674, 3.73, 12.382], [3.434, 2.932, 5.451], [6.831, 10.011, 9.847], [5.918, 7.465, 6.929], [4.088, 4.281, 7.55], [10.306, 6.548, 5.158], [4.381, 6.776, 12.727], [8.363, 1.619, 7.501], [0.286, 5.98, 8.296], [0.552, 2.475, 11.482], [2.669, 10.062, 6.001], [7.483, 4.331, 13.547], [9.507, 0.617, 8.124], [7.537, 9.067, 8.756], [5.611, 6.534, 8.221], [2.092, 7.518, 5.988], [8.942, 9.605, 8.228], [4.738, 3.371, 6.354], [8.512, 1.656, 11.649], [9.952, 1.07, 9.602], [7.131, 2.637, 7.891], [1.788, 3.089, 7.413], [7.486, 3.263, 14.742], [5.706, 2.26, 7.124], [6.842, 6.506, 5.992], [3.562, 0.301, 15.372], [4.251, 10.367, 9.767], [10.017, 1.309, 11.169], [4.766, 7.79, 11.538], [4.859, 4.804, 10.288], [4.809, 2.694, 13.788], [3.498, 7.92, 10.531], [5.959, 7.152, 10.704], [1.823, 9.827, 10.578], [1.176, 9.302, 11.958], [8.54, 6.403, 10.129], [1.808, 2.898, 5.776], [3.081, 8.616, 6.636], [3.362, 7.722, 14.963], [2.115, 8.864, 24.313], [8.891, 2.607, 19.954], [5.615, 8.862, 24.309], [7.729, 8.098, 19.239], [0.499, 6.468, 20.175], [0.496, 5.054, 18.771], [3.866, 2.464, 23.875], [2.36, 2.68, 20.292], [3.982, 1.243, 20.168], [0.307, 0.078, 18.546], [5.187, 3.347, 16.674], [3.868, 3.934, 22.484], [7.367, 3.933, 22.494], [5.595, 4.854, 17.806], [2.124, 6.421, 24.258], [10.532, 8.102, 19.076], [0.365, 3.937, 22.497], [7.364, 2.46, 23.88], [8.442, 9.187, 16.549], [5.658, 0.047, 20.711], [9.114, 6.42, 24.265], [4.031, 6.446, 20.216], [0.239, 1.357, 20.13], [1.963, 0.112, 20.594], [1.998, 2.892, 15.123], [2.131, 5.25, 20.668], [2.119, 3.613, 24.305], [7.369, 1.208, 22.294], [5.775, 9.052, 19.064], [3.873, 6.462, 22.299], [0.357, 1.211, 22.299], [10.144, 4.162, 16.316], [5.618, 5.051, 22.782], [0.363, 9.182, 22.5], [7.368, 6.46, 22.303], [5.633, 6.058, 16.219], [3.864, 9.182, 22.493], [9.113, 3.611, 24.313], [9.223, 3.796, 18.26], [4.01, 2.387, 15.407], [3.866, 7.713, 23.886], [1.924, 9.295, 18.913], [0.365, 7.716, 23.893], [9.115, 5.052, 22.789], [7.302, 0.082, 18.726], [5.616, 1.168, 24.245], [7.365, 7.712, 23.889], [3.864, 1.207, 22.294], [9.161, 0.041, 20.569], [7.367, 9.18, 22.495], [5.616, 6.418, 24.259], [9.043, 9.461, 18.566], [0.364, 2.464, 23.883], [5.541, 2.395, 19.714], [5.616, 10.296, 22.776], [0.367, 6.463, 22.308], [9.113, 8.863, 24.317], [2.114, 10.299, 22.782], [5.612, 3.61, 24.306], [7.184, 6.403, 20.173], [2.388, 7.667, 19.95], [3.734, 5.114, 14.681], [9.121, 5.702, 20.623], [2.113, 1.172, 24.25], [9.113, 10.3, 22.783], [7.232, 1.437, 20.165], [2.118, 5.053, 22.783], [9.819, 7.656, 14.035], [9.111, 1.169, 24.256], [3.894, 10.138, 18.965], [5.643, 5.17, 20.715], [2.52, 9.343, 15.326], [7.506, 4.984, 18.565], [9.771, 9.961, 14.238], [5.891, 8.173, 14.728], [2.893, 2.614, 17.757], [8.949, 5.009, 13.491], [9.214, 1.27, 15.077], [0.473, 2.695, 18.605], [2.139, 5.035, 16.948], [6.88, 9.513, 15.605], [8.158, 2.541, 17.189], [0.706, 7.761, 11.885], [10.167, 6.38, 12.835], [4.602, 4.332, 12.381], [2.134, 3.806, 18.825], [5.764, 9.138, 17.054], [2.609, 8.838, 17.104], [1.226, 4.457, 15.546], [6.271, 5.414, 13.726], [7.724, 9.644, 14.006], [0.975, 5.69, 14.265], [3.78, 4.789, 18.859], [5.516, 7.851, 20.727], [0.821, 9.746, 15.672], [6.642, 0.888, 15.716], [0.59, 5.086, 11.742], [5.354, 6.822, 18.636], [5.234, 9.306, 11.933], [4.85, 6.506, 14.652]]}, "run_times": ["melt and quench of 2 cells with the learned potential PET-MAD, 64 runs (173 atoms): 2,756 to 6,761 s each on 4 vCPUs (AMD EPYC, Intel Xeon).", "r²SCAN relaxation, 127 runs (173 atoms): 136 to 1,190 s each on 16 vCPUs (AMD EPYC, Intel Xeon).", "HSE06 single point, 4 runs (173 atoms): 491 to 932 s each on 16 vCPUs (AMD EPYC, Intel Xeon)."]}